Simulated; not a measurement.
{"formula": "Sc5Ga3Al", "space_group": "P6_3/mcm", "property": "orbital make-up of the electronic states", "method": {"name": "r²SCAN, with Löwdin's projections of the states", "program": "our DFT code", "known_error": "In our tests on 61 crystals, our DFT code and VASP agreed within 0.05 eV on a centre and 1 point on a share nine times in ten, but another choice of orbitals often changes a share by 10 to 60% of itself, and typically moves a centre by 0.1 eV, or by 0.3 for an early metal's d and 0.7 for a metal's p."}, "notes": ["Our DFT code projects the states on free atoms' orbitals, made orthogonal by Löwdin's method, and our own script averages over energy, so counts and shares are approximate.", "A shell's centre is the mean energy of the middle 80% of its filled states, over all its element's atoms, and its marks are the means around their 10% and 90% points. Its count includes its share of the bonds, so a formally empty shell has one too.", "Energies are from the Fermi level, and states are counted down to −17 eV. A shell may have gaps between its marks, so its centre is a mean and needn't be a level. Weight in a distant band can pull a mark far out, and the centre too.", "Densities of states are of both spins, and are converged to about 5%, except beside narrow peaks and in dips. Those at the Fermi level are averaged over about 0.1 eV, so beside a steep edge they take in its tail.", "The rest of the states lies in shells that aren't named, such as most elements' outer s, or in no orbital, as between the atoms. Most metals' empty p shells aren't projected on, so their neighbours' counts and shares take in part of that weight.", "The d shell of Sc is wide enough to take in part of the neighbours' states, so its weight in the filled states and at the Fermi level can be too high."], "caution": "The crystal's structure or ground state is in some doubt; see the notes after the results.", "values": {"filled_shells": {"Sc 3d": {"electrons_per_atom": 1.9, "centre_eV": -1.55, "lower_mark_eV": -4.9, "upper_mark_eV": -0.2}, "Ga 4s": {"electrons_per_atom": 1.3, "centre_eV": -6.4, "lower_mark_eV": -7.7, "upper_mark_eV": -3.9}, "Ga 4p": {"electrons_per_atom": 2.6, "centre_eV": -1.99, "lower_mark_eV": -4.5, "upper_mark_eV": -0.7}, "Al 3p": {"electrons_per_atom": 2.1, "centre_eV": -2.98, "lower_mark_eV": -6.8, "upper_mark_eV": -1.0}}, "states_at_the_fermi_level_per_eV_per_atom": 0.59, "mean_states_per_eV_per_atom_in_ranges_from_the_fermi_level": {"−1.5 to 0 eV": 0.69, "−0.3 to 0 eV": 0.64, "0 to 0.3 eV": 0.84, "0 to 1.5 eV": 0.79}, "shares_at_the_fermi_level_percent": {"Sc 3d": 77, "Ga 4p": 12, "Al 3p": 3, "Ga 4s": 1, "the rest": 7}, "states_at_the_fermi_level_per_eV_per_atom_of_its_element": {"Sc 3d": 0.82, "Ga 4s": 0.014, "Ga 4p": 0.22, "Al 3p": 0.16}}, "structure": {"cell": {"a": 8.274, "c": 5.98}, "sites": [["Sc", "4d", "1/3", "2/3", 0], ["Sc", "6g", 0.2907, 0, 0.25], ["Ga", "6g", 0.6307, 0, 0.25], ["Al", "2b", 0, 0, 0]], "relaxed_in": "r²SCAN", "starting_structure": "a calculated one from the Alexandria database"}, "ground_state": {"method": "r²SCAN", "program": "our DFT code", "energy_above_hull_meV_per_atom": 57, "magnetic_order": "ferromagnetic", "kind_of_order_is_decided_in_this_method": false}, "notes_on_the_results": {"notes": ["Within 1.5 eV of the Fermi level the density of states, per eV and atom and averaged over about 0.1 eV, is highest (1.11) at +0.75 eV. It stays above half of that from −0.28 to +1.13 eV. Within 1.5 eV of the Fermi level it is lowest (0.33) at −0.45 eV.", "The remaining notes are on the crystal's structure and ground state.", "The magnetic order is undecided, since the lowest states are too close to rank with confidence. DFT often gives a metal weak moments that the real one lacks, so this one's may not be real."]}, "run_times": {"this_property": ["Our DFT code, r²SCAN single point with density of states (18 atoms, 150 k-points, 891-point k-mesh for the density of states, spin-polarised): 60 s on 16 vCPUs (AMD EPYC)."]}}